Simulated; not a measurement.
{"formula": "YCo3Ge2", "space_group": "P6/mmm", "property": "Bader charges", "method": {"name": "r²SCAN, with Bader's analysis of the density", "program": "our DFT code", "known_error": "In our tests on over 100 crystals, our DFT code's and VASP's mean charges of an element differed by 0.01 e in the median, and by about 0.3 e at most, in perchlorates, where our DFT code's match a calculation with all the electrons."}, "notes": ["A Bader charge is not an oxidation state: in a salt it's usually smaller, and in an alloy it also counts how the atoms share the space.", "Our own script averages the atoms' charges, and gives any maximum of the density on a bond between two like atoms of a non-metal or metalloid to those atoms.", "Electrons between the atoms, as in an electride, count as an atom's unless the density has a maximum there.", "The remaining notes are on the crystal's structure and ground state.", "r²SCAN puts the magnetic metals Cr, Fe and Co too low in energy beside many of their compounds, so one that has been made can seem unstable, most of all where that element is among its competing phases."], "structure": {"cell": {"a": 5.253, "c": 3.59}, "sites": [["Y", "1a", 0, 0, 0], ["Co", "3g", 0.5, 0, 0.5], ["Ge", "2c", "1/3", "2/3", 0]], "relaxed_in": "r²SCAN", "starting_structure": "a calculated one from the Alexandria database"}, "values": {"mean_charges_e": {"Y": 1.73, "Co": -0.4, "Ge": -0.27}, "mean_basin_volumes_Å3": {"Y": 14.7, "Co": 13.8, "Ge": 14.8}}, "ground_state": {"method": "r²SCAN", "program": "our DFT code", "energy_above_hull_meV_per_atom": 115, "magnetic_order": "none"}, "run_times": {"this_property": ["Our DFT code, r²SCAN single point with Bader charges (6 atoms, 1,400 k-points): 38 s on 4 vCPUs (Intel Xeon)."]}}